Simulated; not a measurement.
{"film": "W", "face": "W(110)", "precursor": "WBr5", "co_reactants": ["chd"], "abbreviations": {"chd": "1,3-cyclohexadiene, C6H8", "C6H6": "benzene, C6H6"}, "about": "A calculated cycle of thermal atomic layer deposition (ALD), in growth on one face of the film itself, so it says nothing of nucleation on another material. Its values are calculated, and use a measurement only where they say so. The precursor and the process may never have been tried, and volatility wasn't calculated. * marks an adsorbed species, (g) a gas and (s) a solid. Formulas show which atoms are joined, and no multiple bonds.", "caveat": "In rev-vdW-DF2's tests of this slab with Cl, CO and an adatom, a finer k-mesh than the energies' moved an energy of adsorption by up to 0.04 eV (2.1%), a wider cell (where the site was the same) by 0.010 eV (0.5%), and more held layers by 0.02 eV (0.8%), where the percentages are of those energies' mean size.", "series": ["Thermal ALD on W(110) with chd, in which the metal's precursor changes", "Thermal ALD on W(110) from WBr5, in which the co-reactant changes", "Thermal ALD from WBr5 and chd, in which the film or its face changes"], "conditions": "WBr5 at 10 Pa for 2 s, then chd at 100 Pa for 10 s, each followed by 5 s in vacuum.", "method": {"slab": "The slab was cut from the crystal at rev-vdW-DF2's lattice (a = 3.172 Å), and is 6.7 Å thick, with its lowest 50% of atoms held.", "dft": "Plane-wave PAW DFT in our DFT code. Each adsorbed fragment and each step was calculated alone on a slab about 11 to 14 Å wide. Learned potentials proposed poses and paths, and rev-vdW-DF2 gave the structures and the adsorbates' harmonic vibrations. r²SCAN+rVV10, optB88-vdW and RPBE are single points on those. optB88-vdW is close kin to rev-vdW-DF2, so their agreement shows little. RPBE has no dispersion, and can leave a molecule unbound on those structures, which acts as a false barrier to its landing, so its kinetics means little for bulky precursors.", "network": "The steps were listed by rule: the loss of each ligand, the scissions of small fragments, chosen transfers of H and of ligands, and the ways to volatile products. A step outside that list may be faster. A metal complex or silane that any of our cycles doses is taken only in the pose in which it lands, even where a step makes it on the face. Some have a form that is lower by 0.2 to about 2 eV, so such a step can be far too slow. A larger ligand breaks down only by the one or two routes that a rough search with the learned potential PET-MAD found easiest, and takes H in one order. That choice matters: for one Ru precursor, adding other cycles' carbon fragments cut the growth 7 to 600 times, and the precursor's own deposition thousands of times.", "rates": "Harmonic transition-state theory, on the adsorbates' own modes less a saddle's lowest, with those under 50 cm⁻¹ raised to that, and ideal gases with their full entropy. There's no tunnelling, and equivalent paths count once. Diffusion and a molecule's landing in its adsorbed state are assumed to have no barrier. An atom joins or leaves a solid, with no barrier, as a bare adatom. On a flat face a lone one usually lies well above the solid, so the last ligand may leave more easily at a real step or island. A metal atom can also do so with one of the face's O, as at a kink, and in a further run with one halogen. Either can give etching, which may or may not be real. Where DFT's layers of a compound film's own elements, or of Al or Zn, gather into islands, atoms also pass straight between those and the solids, which can speed etching as well as growth, though a step's values are a lone adatom's. Other atoms first have to leave theirs.", "simulation": "Our own mean-field rate equations, with 15 sites a nm² and nothing fitted to measurements, ran from the clean face for up to 100 cycles. Residues can go on building up for thousands, so even a growth that isn't marked as still changing may later fall, or stop. By-products never return, one with a metal, Si or B but no C or H leaves no faster than its vapour pressure in that functional allows (where it isn't also a reactant, and the calculated solids and 100 Pa of O2 can make it up; RPBE's is often many powers of ten above the others', and can give false etching), and the face keeps its structure. In a cycle, residues stay on top and block the face, and a solid that their chemical potentials favour is only noted. The precursor was also run by itself, on the steps that all its cycles on this face share, and once more with its metal's carbides, nitrides, oxides and phosphides free to grow and one atomic layer of the film within reach. Any carbon of its own can also become graphite, with no barrier, in a third such run, and in no other. In those three its own O, and its N except on a nitride, are crowded as its other fragments are. No other solid has a surface of its own, so the model can miss the growth of an oxide that ends a real window. The cycles ended sooner only where they repeated exactly, or were very slow to integrate. Any others are marked as still changing if their deposit varied by over 5% plus 0.005 atoms a nm² in the last 30, unless they swing. A swing's mean can depend on the time steps. Bare foreign adatoms that are under 1e-20 a site name no solid, unless the face also holds islands of them, or bare carbon chains. A gas whose solids weren't calculated is assumed to have another halide's vapour pressure: WBr3 takes WCl3's and WBr4 takes WCl4's. In rev-vdW-DF2 at 300 °C, 37 pairs of one metal's like chlorides, bromides and iodides, of which at least one was under 100 Pa, differed by a mean 0.8 powers of ten (6% of the free energy of vaporisation), and Mo's and Rh's fluorides by up to 4.", "crowding": "A fragment's binding weakens as in DFT's layers of it, or of one with the same two or more atoms other than H, and steeply beyond the densest, which a small cell can make too sharp for a large ligand. Any other, and NH3, is raised by the layer's spreading pressure times its van der Waals footprint, and if it's volatile by at most its binding. Any attraction in DFT's layers is left out, unless single atoms gather into islands. A gas with a calculated vapour pressure counts as volatile above 1e-4 Pa, a sharp switch that can itself start or stop the growth. Only this cycle's own layers lend their curves, so another cycle on this face may crowd the same fragment differently. A molecule that may lie on top of the layer takes almost no room, so one that evaporates slowly can pile up past a layer. A metal complex's saddle is raised as its reactants are, and any other by the mean of its two sides. There are no hydrogen bonds between unlike species, so NH3 and H2O are hindered too much. In 5678 of our rev-vdW-DF2 calculations of a fragment or a saddle in a layer of another, made after this rule was chosen, the mean rise was 0.52 eV, and 0.80 eV by this rule, whose mean error was 0.50 eV (77% of the rises' mean size). 40% of those layers were of O, CO, Cl or F, and 75% on pure metals. A full layer can jam, since a step's products need their whole size in it, which can give a false lack of growth. Growth can be very sensitive to those sizes: making one residue 7% smaller cut one cycle's a hundredfold, and giving fragments that differ only in H their own sizes, in place of one, moved some onsets by over 200 K, in several functionals alike. The model also assumes that H crowds only H, that bare metal atoms crowd only each other, that a co-reactant's own O, N, halogen, Si, B, Al or Zn species crowd only each other (but for O beside a halide or oxide precursor), and that all the rest crowd each other. In DFT's layers those groups do crowd each other. The assumption stands in for a real layer's defects and for reactions on top of it, so the groups' amounts can add up to more than a real face holds. One further run has a single group. Where a layer was calculated in two cells, and its lone fragment binds more strongly in the wider one than in the narrower, that gain is left out, as is any smaller repulsion."}, "checks_against_measurements": ["This model missed our pass mark against published processes (70% of each outcome right, and temperatures within 50 K, better than guessing their median and 75% in order). So did an earlier version, whose cases guided its changes. It ran at its own doses, on flat faces, and is fitted to no case, but wasn't built blind to any. Growth counted, self-limited or not, at any temperature that the paper tried, unless one foreign solid stayed favoured. The figures are rev-vdW-DF2's. Its new cases are too few for a pass. Of 6 processes that grew the metal, it grew it in 3, but all of those are just old cases with one more dose. In 6 that grew an oxide or a nitride, it grew no metal, but nothing else either. For 7 precursors, its temperatures of decomposition were a mean 219 K from the published ones (42% of the absolute temperature; +162 K with its sign), or 120 K (23%; +40 K) if their carbon can become graphite, against 85 K for guessing their median. Many of the published ones are only upper bounds, and one is disputed. On the old cases, which are no test of the changes, it grew the metal in 19 of the 24 that did (RPBE in 4, and rev-vdW-DF2 in 2 if every adsorbate crowds every other), and wrongly in 3 of the 11 that didn't. It was off by 78 K (16%; +58 K) in 18 lowest reported temperatures of growth, against 47 K for guessing, and by 267 K (50%; +255 K) in 8 of decomposition, or 126 K (24%; +37 K) with graphite, against 86 K. Temperatures outside 50 to 650 °C count as those ends, and without graphite 9 of the 15 precursors didn't decompose below 650 °C. Most of the processes that grew the metal burn the ligands of Ru, Rh or Ir, and none confirms the model's growth from a chloride, or of a silicide or an aluminide.", "The model also missed our pass mark on published processes for Co, Cu, Ni, Pt, W and four nitrides, with no silicide or aluminide among them. They were listed beforehand, but the model was then changed after runs on closely related cycles, and a few weren't calculated. In rev-vdW-DF2 it grew the metal in 13 of 15 that did (7 if every adsorbate crowds every other, and 4 in RPBE), though two of those were only a Cu precursor's own decomposition. The count stayed at 13 until more of nitrogen's steps were added, which made it 14, but that came after these results had been seen, so the gain is no test. It grew the metal in just 2 of 12 more that had been set aside as poorer tests. It grew a conducting nitride in 2 of 10 that did, and only from 450 °C. Of 28 that gave an oxide, another nitride or nothing, it wrongly grew the conductor in 11 (4 with that crowding), and nothing in 14. With O₂ or O₃ as the only co-reactant, all 12 processes of Co, Cu, Ni and W really gave oxides, but it gave the metal in 7. It was off by a mean 122 K (23% of the absolute temperature; +89 K with its sign) in 11 lowest reported temperatures of growth, most of all on the nitrides, against 79 K for guessing their median. In 11 temperatures of decomposition, many only bounds and none on Cu or Ni, it was off by 264 K (51%; +264 K), or 135 K (26%; +84 K) with graphite, against 66 K. Those figures count as 650 °C the 2 that didn't grow below that, and the 7 that didn't decompose (1 with graphite).", "Against the tabulated enthalpies of 26 whole reactions of 12 precursors (halides, carbonyls and RuO₄), for each molecule of precursor, the mean absolute error was 1.57 eV (47% of the mean size) in rev-vdW-DF2, 1.59 (47%) in r²SCAN+rVV10, 1.94 (57%) in optB88-vdW and 1.76 (52%) in RPBE. Every one was too far uphill in every method, so the methods' spread doesn't show this error. VASP repeated three of them in all but RPBE, and was a further 0.05 to 0.36 eV uphill (2% to 13% of the error). In rev-vdW-DF2, 93 differences between them of over 0.3 eV (5.1 on average) were 15% off, and 95% had the right sign. So rev-vdW-DF2 missed our pass mark (0.5 eV and 15%). For 3 that burn two precursors' ligands, the mean absolute error was 5.53 eV (8.9% of the mean size) in rev-vdW-DF2, 4.46 (7.1%) in r²SCAN+rVV10, 5.67 (9.1%) in optB88-vdW and 4.88 (7.8%) in RPBE. So rev-vdW-DF2 missed our pass mark (the same).", "Against 15 barriers of small molecules on Ru, Rh, Ir and NiAl, derived from measurements (three are those of functionals that match molecular beams, one of them RPBE), the mean absolute error was 0.41 eV (46% of the mean size) in rev-vdW-DF2, 0.50 (55%) in r²SCAN+rVV10, 0.35 (39%) in optB88-vdW and 0.16 (18%) in RPBE. On average rev-vdW-DF2 put the 7 from the gas 0.56 eV (77%) too low, the 5 splittings on the surface 0.29 eV (31%) too low and the 3 recombinations 0.28 eV (22%) too high. In rev-vdW-DF2, 29 differences between them of over 0.2 eV (0.87 on average) were 58% off, and 86% had the right sign. So rev-vdW-DF2 missed our pass mark (0.2 eV and 25%, with differences under 50% off and 85% right in sign). RPBE met it. Trends between faces are barely tested. No measured case had a halogen, a precursor or a large ligand, or was on Mo or a silicide.", "Against 9 binding energies of H, O and small molecules on Ru, Rh and Ir, derived from measurements, the mean absolute error was 0.33 eV (29% of the mean size) in rev-vdW-DF2, 0.49 (43%) in r²SCAN+rVV10, 0.33 (29%) in optB88-vdW and 0.29 (25%) in RPBE. In rev-vdW-DF2, all of them were too strong. RPBE's error is mostly that of NH₃ and two alkanes, which it binds too weakly or not at all. In rev-vdW-DF2, 7 differences between them of over 0.2 eV (0.61 on average) were 25% off, and 100% had the right sign. So rev-vdW-DF2 missed our pass mark (0.2 eV and 25%, with differences under 50% off and 85% right in sign). Trends between faces are barely tested. No measured case had a halogen, a precursor or a large ligand, or was on Mo or a compound."], "this_network": {"fragments": 49, "steps": {"with a saddle": 56, "with an estimated top": 2, "dropped, since a fragment of theirs falls apart by itself": 3}, "layers": 7}, "how_steps_are_given": "Each functional's list is the reaction energy and the barrier (electronic, in eV), and log10 of the rate constant per second at 200, 300 and 400 °C. All are for the bare face, and count from reactants that lie apart, so crowding changes them. A rate is the constant times each reactant's coverage, and a landing's is for one site at its dose's pressure. The bonds and the prefactor are rev-vdW-DF2's, and the prefactor goes with the electronic barrier at 300 °C. The lists of fastest steps rank only scissions, chosen transfers and desorption, and not additions or most other reverse steps, which may be faster.", "cycle": {"simulation": "rev-vdW-DF2's at 400 °C", "outcome": "no growth of W", "route": "A closed route for one unit of film, which doesn't run at any useful rate. It's pieced together from the commonest steps in any of that simulation's cycles, with a preference for taking up a co-reactant and for ordinary by-products.", "net": {"reaction": "WBr5(g) + 5/2 chd(g) → W(s) + 5/2 C6H6(g) + 5 HBr(g)", "electronic energy, and free energy at 200, 300 and 400 °C with each gas at 1 bar, in eV": {"rev-vdW-DF2": [0.44, -2.51, -3.01, -3.51], "r²SCAN+rVV10": [0.67, -2.28, -2.78, -3.28], "optB88-vdW": [0.74, -2.22, -2.72, -3.22], "RPBE": [0.1, -2.85, -3.35, -3.85]}, "agreement": "The functionals agree on the sign at 300 °C, where they differ by up to 0.63 eV, or 21% of its mean size.", "by_other_methods": {"about": "Enthalpy at 298 K, partly from measurement. The gases and the solid's free atoms are in each method, in Gaussians, with rev-vdW-DF2's vibrations. The atoms condense by their elements' measured enthalpies of sublimation (CRC Handbook, 2000), and a compound forms from its elements in rev-vdW-DF2. It has no spin–orbit coupling, whose lowering of a heavy atom would put deposition further downhill. No rate or simulation uses it. Against the tabulated enthalpies of 12 reductions of gaseous halides and oxides by H₂, the mean absolute error was 0.46 eV (20% of the mean size) in ωB97M-V, 0.55 (23%) in ωB97M(2) and 0.35 (15%) in CCSD(T). So ωB97M-V missed our pass mark (0.5 eV and 15%). On the 26 reactions by which the slabs' methods were checked, the mean absolute error was 0.72 eV (21% of the mean size) in ωB97M-V, 0.85 (25%) in ωB97M(2) and 0.32 (9.4%) in CCSD(T). On the 3 that burn ligands, the mean absolute error was 1.68 eV (2.7% of the mean size) in ωB97M-V, 1.68 (2.7%) in ωB97M(2) and 0.32 (2.1%) in CCSD(T) (on the 1 that gave a value). No scored case had Rh or Ir.", "enthalpy_at_25_°C_eV": {"CCSD(T)": -0.35, "ωB97M-V": -0.8, "ωB97M(2)": 0.03}}}, "doses": [{"dose": "WBr5", "sum": "WBr5(g) → W(s) + 5 Br*", "steps": [{"step": "WBr5(g) → WBr5*", "rev-vdW-DF2": [-6.15, 0.0, 3.5, 3.5, 3.4], "r²SCAN+rVV10": [-6.75, 0.0, 3.5, 3.5, 3.4], "optB88-vdW": [-5.93, 0.0, 3.5, 3.5, 3.4], "RPBE": [-3.9, 0.0, 3.5, 3.5, 3.4]}, {"step": "WBr5* → WBr2* + 3 Br*, with no saddle by assumption", "note": "Many starts of WBr5* fell apart as they relaxed on the learned potential PET-MAD, so the simulation lets it split and rejoin with no saddle, beside any path that has one. DFT didn't test that.", "reaction_energy_eV": {"rev-vdW-DF2": -2.55, "r²SCAN+rVV10": -2.72, "optB88-vdW": -2.51, "RPBE": -2.64}}, {"step": "WBr2* → WBr* + Br*", "rev-vdW-DF2": [0.02, 0.46, 7.9, 8.7, 9.3], "r²SCAN+rVV10": [-0.11, 0.44, 8.1, 8.9, 9.5], "optB88-vdW": [0.03, 0.49, 7.5, 8.4, 9.1], "RPBE": [-0.17, 0.55, 7.0, 8.0, 8.7], "bonds_at_the_saddle": "W–Br 2.93 Å", "log10_prefactor": 12.8}, {"step": "WBr* → W* + Br*", "rev-vdW-DF2": [-0.19, 0.23, 10.0, 10.4, 10.7], "r²SCAN+rVV10": [-0.2, 0.29, 9.4, 9.9, 10.3], "optB88-vdW": [-0.12, 0.26, 9.7, 10.2, 10.5], "RPBE": [0.14, 0.54, 6.8, 7.7, 8.4], "bonds_at_the_saddle": "W–Br 2.94 Å", "log10_prefactor": 12.5}, {"step": "W* → W(s)", "reaction_energy_eV": {"rev-vdW-DF2": -1.3, "r²SCAN+rVV10": -1.36, "optB88-vdW": -1.22, "RPBE": -1.2}}]}, {"dose": "chd", "sum": "5/2 chd(g) + 5 Br* → 5/2 C6H6(g) + 5 HBr(g)", "steps": [{"step": "chd(g) → chd*", "times": "5/2", "rev-vdW-DF2": [-2.73, 0.0, 5.0, 4.9, 4.9], "r²SCAN+rVV10": [-3.2, 0.0, 5.0, 4.9, 4.9], "optB88-vdW": [-2.49, 0.0, 5.0, 4.9, 4.9], "RPBE": [-1.13, 0.0, 5.0, 4.9, 4.9]}, {"step": "chd* → cyclo[CH2CHCHCHCHCH]* + H*", "times": "5/2", "rev-vdW-DF2": [-0.61, 0.22, 11.7, 12.0, 12.2], "r²SCAN+rVV10": [-0.75, 0.26, 11.3, 11.7, 12.0], "optB88-vdW": [-0.53, 0.22, 11.7, 12.0, 12.3], "RPBE": [-0.51, 0.22, 11.7, 12.0, 12.3], "bonds_at_the_saddle": "C–H 1.48 Å", "log10_prefactor": 14.0}, {"step": "cyclo[CH2CHCHCHCHCH]* → C6H6* + H*", "times": "5/2", "rev-vdW-DF2": [-0.84, 0.08, 13.0, 13.0, 13.0], "r²SCAN+rVV10": [-0.91, 0.09, 12.9, 12.9, 13.0], "optB88-vdW": [-0.87, 0.1, 12.7, 12.8, 12.9], "RPBE": [-0.86, 0.09, 12.9, 12.9, 13.0], "bonds_at_the_saddle": "C–H 1.42 Å", "log10_prefactor": 13.7}, {"step": "C6H6* → C6H6(g)", "times": "5/2", "rev-vdW-DF2": [2.53, 2.53, -10.4, -5.7, -2.4], "r²SCAN+rVV10": [2.95, 2.95, -14.9, -9.3, -5.5], "optB88-vdW": [2.29, 2.29, -7.8, -3.5, -0.6], "RPBE": [0.97, 0.97, 6.2, 8.0, 9.3], "log10_prefactor": 16.6}, {"step": "Br* + H* → HBr*", "times": "5", "rev-vdW-DF2": [2.5, 2.52, -13.0, -8.4, -5.1], "r²SCAN+rVV10": [2.79, 2.8, -16.0, -10.8, -7.1], "optB88-vdW": [2.44, 2.51, -12.9, -8.2, -5.0], "RPBE": [2.34, 2.49, -12.7, -8.1, -4.8], "bonds_at_the_saddle": "Br–H 1.53 Å", "log10_prefactor": 13.8}, {"step": "HBr* → HBr(g)", "times": "5", "rev-vdW-DF2": [0.45, 0.45, 10.1, 10.8, 11.3], "r²SCAN+rVV10": [0.53, 0.53, 9.3, 10.1, 10.7], "optB88-vdW": [0.45, 0.45, 10.0, 10.7, 11.2], "RPBE": [0.0, 0.0, 13.0, 13.1, 13.1], "log10_prefactor": 14.7}]}]}, "competing_reactions": {"fastest_steps_of_each_reactant_and_ligand": {"WBr5*": [{"step": "WBr5* → WBr2* + 3 Br*, with no saddle by assumption", "values": "as above"}, {"step": "WBr5* → WBr4* + Br*", "note": "In DFT further bonds parted beyond its top.", "rev-vdW-DF2": [-1.13, 0.02, 12.1, 12.1, 12.1], "r²SCAN+rVV10": [-1.24, 0.02, 12.1, 12.1, 12.1], "optB88-vdW": [-1.11, 0.03, 12.0, 12.0, 12.1], "RPBE": [-1.01, 0.05, 11.8, 11.9, 12.0], "bonds_at_the_saddle": "W–Br 2.79 Å", "log10_prefactor": 12.3}, {"step": "WBr5* → WBr5(g)", "rev-vdW-DF2": [6.15, 6.15, -46.5, -35.2, -27.4], "r²SCAN+rVV10": [6.75, 6.75, -52.9, -40.5, -31.9], "optB88-vdW": [5.93, 5.93, -44.2, -33.3, -25.8], "RPBE": [3.9, 3.9, -22.5, -15.5, -10.6], "log10_prefactor": 18.8}], "chd*": [{"step": "chd* → cyclo[CH2CHCHCHCHCH]* + H*", "values": "as above"}, {"step": "chd* → chd(g)", "rev-vdW-DF2": [2.73, 2.73, -11.1, -6.0, -2.4], "r²SCAN+rVV10": [3.2, 3.2, -16.1, -10.1, -5.9], "optB88-vdW": [2.49, 2.49, -8.6, -3.9, -0.6], "RPBE": [1.13, 1.13, 5.9, 8.1, 9.6], "log10_prefactor": 18.0}]}, "the_precursor_alone": {"about": "One dose and purge of the precursor on the clean face at 400 °C, in rev-vdW-DF2's simulation.", "gases_given_off_less_taken_up_per_nm2": {"WBr5(g)": -1800, "WBr4(g)": 1800, "Br2(g)": 890, "Br(g)": 0.23}, "left_on_each_nm2": {"Br*": 8.7}, "doubt": "For its gases to leave at 400 °C, the model's crowding has to weaken their binding: WBr4's by at least 3.2 eV, Br2's by at least 3.0 eV and Br's by at least 1.8 eV. On a real face they may stay, or react in another way.", "one_of_its_routes": "WBr5(g) → WBr4(g) + 1/2 Br2(g)", "steps": [{"step": "WBr5(g) → WBr5*", "values": "as above"}, {"step": "WBr5* → WBr4* + Br*", "values": "as above"}, {"step": "WBr4* → WBr4(g)", "rev-vdW-DF2": [5.88, 5.88, -43.3, -32.6, -25.1], "r²SCAN+rVV10": [6.17, 6.17, -46.4, -35.1, -27.2], "optB88-vdW": [5.68, 5.68, -41.2, -30.8, -23.6], "RPBE": [3.65, 3.65, -19.6, -13.0, -8.4], "log10_prefactor": 19.1}, {"step": "2 Br* → Br2(g)", "times": "1/2", "note": "No minimum was found for Br2*, whose pieces stand for it.", "rev-vdW-DF2": [5.32, 5.32, -40.1, -30.3, -23.5], "r²SCAN+rVV10": [5.9, 5.9, -46.3, -35.5, -27.9], "optB88-vdW": [5.25, 5.25, -39.3, -29.7, -23.0], "RPBE": [4.37, 4.37, -29.9, -22.0, -16.4], "log10_prefactor": 16.4}]}, "by_thermodynamics": {"about": "Each reactant's most favourable overall reaction by itself or with the film, whatever its rate, among the calculated solids and this network's gases, by rev-vdW-DF2's free energy at 300 °C.", "WBr5": "none", "chd": {"reaction": "6 W(s) + chd(g) → 6 WC(s) + 4 H2(g)", "electronic energy, and free energy at 200, 300 and 400 °C with each gas at 1 bar, in eV": {"rev-vdW-DF2": [-3.24, -5.51, -5.78, -6.07], "r²SCAN+rVV10": [-2.88, -5.15, -5.43, -5.71], "optB88-vdW": [-2.98, -5.25, -5.52, -5.81], "RPBE": [-1.02, -3.29, -3.57, -3.85]}, "agreement": "The functionals agree on the sign at 300 °C, where they differ by up to 2.21 eV, or 44% of its mean size."}}, "decomposition_in_the_gas": {"method": "Single points in Gaussian bases in our DFT code, on PBE0-D3(BJ) structures, for the single steps that a search with the learned potential OrbMol-v2 found likeliest. Saddles have transition-state theory's rates, and bonds that break without one a ceiling, from rejoining at every collision. The rates are for 10 Pa of the vapour in 100 Pa of N2, and are forward ones alone, so less is lost where the products rejoin. Surfaces, chains and routes of several steps aren't counted, and can be far faster. Against 5 measured rates of silanes' and aluminium alkyls' eliminations at high pressure, the rates were off by a mean factor of 18.1 in ωB97M-V, 19.8 in PBE0-D3(BJ) and 86.0 in r²SCAN-D4. As free-energy barriers, in ωB97M-V, 8 differences between them of over 0.2 eV (0.68 on average) were 29% off, and 100% had the right sign. So ωB97M-V missed our pass mark (tenfold, with differences under 50% off and 85% right in sign). No transition metal's rate was checked, nor the slowing at low pressure. These rates aren't in the simulation.", "WBr5": {"fastest_at_400_°C": "WBr5 → WBr4 + Br", "log10 of a ceiling on the calculated channels' forward rate per second at 200, 300 and 400 °C": {"ωB97M-V": [-2.6, 0.2, 1.9], "PBE0-D3(BJ)": [-5.3, -1.8, 0.4], "r²SCAN-D4": [-6.3, -2.6, -0.2], "ωB97M(2)": [-5.9, -2.2, 0.1], "CCSD(T)": [-4.8, -1.4, 0.7]}}, "chd": {"fastest_at_400_°C": "chd → cyclo[CH2CHCHCHCHCH] + H", "doubts": ["A molecule with a ring or a multiple bond often falls apart fastest by a shift of hydrogen, a retro-ene step or its ring's opening, which the total lacks."], "log10 of a ceiling on the calculated channels' forward rate per second at 200, 300 and 400 °C": {"ωB97M-V": [-17.9, -11.9, -7.6], "PBE0-D3(BJ)": [-15.8, -10.2, -6.2], "r²SCAN-D4": [-14.8, -9.3, -5.4], "ωB97M(2)": [-18.4, -12.3, -7.9], "CCSD(T)": [-18.5, -12.3, -8.0]}}}}, "simulated_growth": {"about": "Simulated every 25 °C. Growth is the metal's atoms a nm² in the last cycle, and counts from 0.15. It's unlimited, as in chemical vapour deposition, if it's over 30 or if a dose of the precursor by itself still deposits over a quarter as much after 200 to 1,900 s of it, on the shared steps, which lack any traps or routes that this cycle's add. That deposit may then still be changing, by tenfold or more. What one reactant deposits otherwise is named at about that share, and etching is a net loss of the metal. Such rates assume an endless supply of gas. Self-limited growth needn't be saturated, since the cycle may clear the residues that stop a reactant by itself. A window is where growth is self-limited, the metal's share of the deposit is within 9 at.% of the film's, the precursor doesn't go on depositing with its residues, and no foreign solid is named. One is named only if it's favoured at the end of every dose (in unlimited growth, of the precursor's), among the elements and the incomplete set of compounds, nearly all binary, that were calculated. The face also has to hold over one atom a nm² of each of its foreign elements, even if only in whole ligands, so a solid may be favoured within a window too. Of several, the one that gains most for each of its atoms is named, though another may be more stable. All four functionals put every checked deposition from a halide, a carbonyl or RuO4 too far uphill, by about half of its enthalpy's mean size, so a lack of growth, or etching, may be false even where they agree.", "doubt": "WBr4 (which is assumed to be as volatile as WCl4) leaves as fast as its vapour pressure in the model allows at 150 °C in rev-vdW-DF2; 200 °C in optB88-vdW. That rate is an upper bound, and the pressure can be several powers of ten off, so any etching, onset or end of growth there is unsure. Up to 400 °C the film is etched as WBr4 (which is assumed to be as volatile as WCl4) in only some functionals (375 to 400 °C in RPBE), so that may be their error.", "rev-vdW-DF2": {"outcomes": {"50 to 425 °C": "no growth of W", "450 °C": "unlimited growth, with solid C favoured", "475 to 650 °C": "no growth of W, with solid WC favoured"}, "°C": [100, 150, 200, 250, 300, 350, 400], "W in a cycle": [0, 0, 0, 0, 0, 0, 0], "W from the precursor alone": [0, 0, 0, 0, 0, 0, 0], "still_changing_in_the_last_cycle": "475 °C", "at_400_°C_where_the_cycles_give_no_growth": {"left_on_each_nm2": {"Br*": 8.4}, "most_limiting_step": "2 Br* → Br2(g), in the dose and purge of WBr5. Its barrier on the bare face is 5.32 eV. Made ten times faster both ways, it raises the growth a few cycles later from 0.0029 to 0.14, the most of 11 tried that pile up no residue. Over the last 20 of 200 more cycles the mean growth is 0.14 with that haste, and 0.0029 without."}}, "r²SCAN+rVV10": {"outcomes": {"50 to 500 °C": "no growth of W", "525 °C": "self-limited growth, with solid WC favoured", "550 to 650 °C": "no growth of W, with solid WC favoured"}, "°C": [100, 150, 200, 250, 300, 350, 400], "W in a cycle": [0, 0, 0, 0, 0, 0, 0], "W from the precursor alone": [0, 0, 0, 0, 0, 0, 0], "at_400_°C_where_the_cycles_give_no_growth": {"left_on_each_nm2": {"Br*": 8.8}}}, "optB88-vdW": {"outcomes": {"50 to 425 °C": "no growth of W", "450 to 550 °C": "no growth of W, with solid WC favoured", "575 to 650 °C": "no growth of W, with solid C favoured"}, "°C": [100, 150, 200, 250, 300, 350, 400], "W in a cycle": [0, 0, 0, 0, 0, -0.012, -0.1], "W from the precursor alone": [0, 0, 0, 0, 0, 0, -0.069], "still_changing_in_the_last_cycle": "450 to 525 °C", "at_400_°C_where_the_cycles_give_no_growth": {"left_on_each_nm2": {"Br*": 7.7}}}, "RPBE": {"outcomes": {"50 to 350 °C": "no growth of W", "375 to 525 °C": "etching", "550 to 650 °C": "etching, with solid WC favoured"}, "°C": [100, 150, 200, 250, 300, 350, 400], "W in a cycle": [0, 0, 0, -0.006, -0.02, -0.1, -1.4], "W from the precursor alone": [0, 0, 0, 0, -0.015, -0.1, -1.5], "still_changing_in_the_last_cycle": "550 °C", "at_350_°C_where_the_cycles_give_no_growth": {"left_on_each_nm2": {"Br*": 6.8}}}, "rev-vdW-DF2, if every adsorbate crowds every other": {"50 to 425 °C": "no growth of W", "450 °C": "unlimited growth", "475 °C": "unlimited growth, with solid C favoured", "500 to 650 °C": "no growth of W, with solid WC favoured"}, "rev-vdW-DF2, if a metal atom can join or leave the film with one halogen, as at a kink": {"50 to 425 °C": "no growth of W", "450 to 650 °C": "no growth of W, with solid WC favoured"}}, "one_simulated_cycle": {"about": "Cycle 100 of rev-vdW-DF2's simulation at 400 °C, on each nm². Only the largest amounts are given.", "doses": [{"dose": "WBr5", "gases_given_off_less_taken_up": {"WBr5(g)": -1800, "WBr4(g)": 1800, "Br2(g)": 890, "Br(g)": 0.23}, "left_after_its_purge": {"Br*": 8.7}}, {"dose": "chd", "gases_given_off_less_taken_up": {"chd(g)": -24, "C6H6(g)": 24, "H2(g)": 24, "Br2(g)": 0.14, "Br(g)": 0.0076, "HBr(g)": 0.0065}, "left_after_its_purge": {"Br*": 8.4}}]}, "simulated_window_up_to_400_°C": {"rev-vdW-DF2": "none", "r²SCAN+rVV10": "none", "optB88-vdW": "none", "RPBE": "none", "agreement": "No functional has one.", "rev-vdW-DF2, if every adsorbate crowds every other": "none", "rev-vdW-DF2, if a metal atom can join or leave the film with one halogen, as at a kink": "none"}}